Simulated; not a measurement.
{"formula": "Li2(BH4)(NH2)", "space_group": "R-3", "property": "surface energy and band edges", "of": {"face": "(0 2 -2 1)", "termination": "H, with 2 H at 0.09 Å beneath it as cut"}, "method": {"name": "r²SCAN on a slab, with HSE06 for the band edges that are marked so", "program": "dft", "known_error": "In our tests on ten faces, ionisation energies were on average 0.4 eV off in HSE06 and 0.8 in r²SCAN, and up to 1.1 and 1.7 too low (MgO), and seven faces' affinities 0.3 and 0.4 eV off on average, and up to 0.9 and 1.2; the surface energy is untested."}, "notes": ["The band edges are the crystal's own, and leave out the face's states in the gap.", "The cut breaks 7.7 Li–H (2.04 to 2.30 Å) and 1.9 Li–N (2.10 Å) bonds per nm², besides 1.9 Li–H (2.43 Å) contacts, for the two new faces together.", "The slab is bare and stoichiometric. A learned potential (PET-OMat) chose its cut and starting positions, from which r²SCAN relaxed it, with its middle held. A reconstruction may have been missed.", "The remaining notes are on the crystal's structure and ground state.", "The gap in r²SCAN is typically 20 to 30% too narrow, by our tests."], "values": {"surface_energy_J_per_m2": 0.18, "ionisation_energy_eV": 6.16, "electron_affinity_eV": 1.37, "ionisation_energy_hse06_eV": 6.88, "electron_affinity_hse06_eV": 1.23, "gap_at_face_eV": 4.08, "filled_surface_states_above_valence_top_eV": 0.72, "tensile_surface_stress_averaged_over_directions_N_per_m": -0.1, "outer_atoms_move_out_from_slab_middle_A": {"H": 0.04}}, "structure": {"cell": {"a": 14.282, "c": 8.998}, "sites": [["Li", "18f", 0.0316, 0.1483, 0.0831], ["Li", "18f", 0.0455, 0.6045, 0.8872], ["B", "18f", 0.0094, 0.4198, 0.844], ["N", "18f", 0.0292, 0.1566, 0.8537], ["H", "18f", 0.0082, 0.7249, 0.8898], ["H", "18f", 0.0096, 0.5253, 0.2412], ["H", "18f", 0.0141, 0.7568, 0.4412], ["H", "18f", 0.0366, 0.1309, 0.7508], ["H", "18f", 0.0679, 0.4745, 0.946], ["H", "18f", 0.0892, 0.2357, 0.8526]], "relaxed_in": "r²SCAN", "starting_structure": "a calculated one from the Materials Project", "slab": {"atoms": 240, "thickness_A": 20.4, "surface_cell": {"a": 10.2, "b": 10.2, "gamma": 91.1}}}, "ground_state": {"method": "r²SCAN", "program": "dft", "energy_above_hull_meV_per_atom": 17, "magnetic_order": "none"}, "run_times": {"this_property": ["The learned potential PET-OMat, first guess at the structure, which DFT may not use (60 atoms): 13 s on 4 vCPUs (AMD EPYC).", "The learned potential PET-OMat, screening and relaxations of candidate slabs, 5 runs: from 8 s (at most 128 atoms) to 38 min (at most 200 atoms, 5 faces) on 16 vCPUs, summing to 78 min.", "r²SCAN relaxation in a fixed cell, 8 runs (4 k-points, cell with vacuum): from 23 s (180 atoms, 4 steps) to 72 s (300 atoms, 5 steps) on 16 vCPUs (AMD EPYC), summing to 5.7 min.", "r²SCAN single point, 13 runs: from 9 s (60 atoms, 36 k-points) to 67 s (300 atoms, 6 k-points, cell with vacuum) on 16 vCPUs (AMD EPYC), summing to 5.3 min.", "r²SCAN single point (60 atoms, 20 k-points): 15 s on 4 vCPUs (AMD EPYC).", "r²SCAN single point with band energies, 5 runs: from 5 s (60 atoms, 3×3×3 k-mesh, bands at 1 k-point) to 2.9 min (300 atoms, 6 k-points, bands at 17 k-points, cell with vacuum) on 16 vCPUs (AMD EPYC), summing to 6.2 min.", "HSE06 single point with band energies (60 atoms, 3×3×3 k-mesh, bands at 1 k-point): 20 s on 16 vCPUs (AMD EPYC).", "HSE06 single point, 3 runs (cell with vacuum): from 56 s (120 atoms, 4 k-points) to 2.0 min (180 atoms, 4 k-points) on 16 vCPUs (AMD EPYC), summing to 4.2 min.", "Together these used 27 vCPU-hours.", "These runs were for 4 cuts of its faces together."]}}